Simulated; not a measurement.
{"formula": "SrCaSe2", "space_group": "P4/nmm", "property": "point defect", "of": {"defect": "F on Se's site", "site": ["Se", "2c", 0.25, 0.25, 0.3809]}, "method": {"name": "HSE06 supercell at one k-point, with the atoms held where r²SCAN+rVV10 left them after a search in PBEsol, and corrected for its size", "program": "VASP 6.6.1, with our DFT code for the band gap and the permittivities, and pydefect 0.10.1 for the correction"}, "notes": ["Charges from +1 to −1 were calculated, in a supercell of 48 atoms whose images lie 9.6 Å apart. There, at one mean-value k-point, away from Γ, VASP relaxed 14 defect structures with PBEsol, and then, with r²SCAN+rVV10, the best at each charge that the defect held. A relaxation stops, often at its first step in the second functional, once it is predicted to gain under 4 meV more in the first or 8 meV in the second, and that gain is counted. One that runs out of steps may have up to 50 meV left. The size correction (after Kumagai and Oba) uses a static permittivity of 10.7 to 11.3 by axis. Of two sites it is on the one that is lowest at a charge of +1, by 0.15 eV in PBEsol. Its other charges were started only there, and on another site its levels may differ.", "Only the nearest neighbours are listed, so longer bonds may be left out.", "The remaining notes are on the crystal's structure and ground state.", "The gap in r²SCAN+rVV10 is typically 20 to 30% too narrow, by our tests."], "caution": "Some of these results are doubtful; see the notes after them.", "structure": {"origin_choice": 2, "cell": {"a": 4.31, "c": 12.135}, "sites": [["Sr", "2c", 0.25, 0.25, 0.1284], ["Ca", "2c", 0.25, 0.25, 0.6216], ["Se", "2c", 0.25, 0.25, 0.3809], ["Se", "2c", 0.25, 0.25, 0.8688]], "relaxed_in": "r²SCAN+rVV10", "starting_structure": "a calculated one from the Open Quantum Materials Database"}, "values": {"host_band_gap_eV": 2.99, "stable_charges": [1, 0], "transition_levels": [{"charges": "+1/0", "above_valence_band_eV": null, "below_conduction_band_eV": null}]}, "ground_state": {"method": "r²SCAN+rVV10", "program": "our DFT code", "energy_above_hull_meV_per_atom": 20, "magnetic_order": "none"}, "notes_on_the_results": {"notes": ["VASP then ran HSE06 on three of the defect's structures and on the perfect cell, with the atoms held. Those are the states that were stable in r²SCAN or might become so, and the hybrid hasn't tested any other charge. The valence-band top is the perfect cell's highest level, moved by r²SCAN's step from its k-point to the true top, and the gap of 3.0 eV is HSE06's by our DFT code.", "A carrier that is widely spread in r²SCAN isn't shown to be localised in the hybrid. In so small a cell its exchange with itself and the size correction then make its level too deep, so that isn't settled.", "As the Fermi level rises through the gap, the defect's charge goes from +1 to 0. (+1/0) isn't settled, and came out 2.88 eV above the valence-band top and 0.11 eV below the conduction-band bottom. No negative state was found to be stable in the gap.", "Counting from the valence-band top, the study from r²SCAN+rVV10's energies, in the same gap, has (+1/0) not settled.", "At a charge of +1, it has 3 Ca at 2.39 to 2.46 Å, where Se had 5 Ca at 2.92 to 3.05 Å and 1 Sr at 3.06 Å (of which 1 Sr is now 3.71 Å away and 2 Ca are now 4.03 Å away), and lies 0.9 Å off the site. At a charge of 0, with one unpaired electron and 62% of the atoms' spin on three Ca and one F, it has 2 Ca at 2.29 Å and 1 Sr at 2.49 Å, where Se had 5 Ca at 2.92 to 3.05 Å and 1 Sr at 3.06 Å (of which 3 Ca are now 3.80 to 4.20 Å away), and lies 1.4 Å off the site.", "At a charge of 0 the structure wasn't relaxed in the hybrid, and may spread the electron too far in so polar a crystal, so its level may be deeper.", "HSE06 often makes so wide a gap too narrow, by a few tenths of an eV or, in the widest, by over 2 eV, so levels may lie further from one edge or both than is given, and one just inside the true gap may be missed.", "The remaining notes are on the crystal's structure and ground state.", "Another structure of this formula, one from Alexandria in space group R-3m, lies 10 meV per atom below the crystal."], "on_the_method": {"known_error": "Twenty donors' levels were 0.13 eV from measured ones on average, but the eight deeper than 0.1 eV were 0.3 off and the worst 1.2."}}, "run_times": {"this_property": ["Our DFT code, r²SCAN single point, 2 runs (8 atoms): 6 s (50 k-points) and 8 s (243 k-points) on 4 vCPUs (AMD EPYC).", "Our DFT code, r²SCAN single point with band energies, 4 runs (8 atoms): from 6 s (50 k-points, bands at 5 k-points) to 13 s (50 k-points, bands at 40 k-points) on 4 vCPUs (AMD EPYC), summing to 35 s.", "Our DFT code, HSE06 single point with band energies (8 atoms, 50 k-points, bands at 2 k-points): 43 s on 16 vCPUs (AMD EPYC).", "Our DFT code, r²SCAN DFPT Γ-point phonons, permittivity and Born charges with their ground state (8 atoms, 100 k-points, further k-points of its own for the field's response): 31 s on 16 vCPUs (AMD EPYC).", "pydefect, finite-size charge corrections, 18 runs: 2 to 3 s each on 4 vCPUs, summing to 43 s.", "Its runs, timed or not, include those on the perfect crystal, and the semilocal search for the defect's structures."]}}